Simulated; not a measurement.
{"material": "Ag on 6H-SiC(000-1)", "family": "contacts to silicon carbide", "design": {"semiconductor": "6H-SiC", "face": "(000-1)", "contact": "Ag"}, "name": "Ag on 6H-SiC(000-1)", "semiconductor": "6H-SiC", "semiconductor_face": "(000-1)", "contact": "Ag", "contact_structure": "fcc", "contact_space_group": "Fm-3m", "spin": "none, so any magnetic order is left out", "terminating_element": null, "segregated_element": null, "method": "Periodic cells of alternating semiconductor and contact, each with two interfaces and its own orientation of the contact, which takes the strain. The learned potential PET-MAD chose each cell's endings and arrangement. Our DFT code then relaxed all but the semiconductor's middle in r²SCAN (PAW, 480 eV). A barrier joins r²SCAN's Fermi level to the bulk's HSE06 band edges through the electrostatic potential in that middle, with spin–orbit coupling in the valence edge. It is the named face's, and the interface energy is the mean of that face's and the opposite one's. The interface energy is against the bulk semiconductor and the strained contact, whose strain energy is the learned potential's, at the chemical potentials given, which are in the middle of any range that is left free, and against the pure element for any added atoms. That with no reservoir has each cell at the potentials that favour it least, of those that the two crystals allow. A relaxation has settled once its forces are under 0.12 eV/Å and the next step promises under 0.03 eV, or once they are under 0.35 eV/Å and two steps have gained under 0.03 eV.", "check_against_measurements": {"summary": "This method failed its comparison with measurements on such contacts. Against 8 published barriers of cleanly laid or reacted contacts on bare 6H-SiC, it was 0.39 eV off (root mean square), and 0.18 eV too high on average. Seven more, on oxygen-covered 3C-SiC, were 0.71 eV too low. Over all 15, the difference between two contacts was 0.51 eV off, which is worse than the 0.41 eV of predicting none, and had the right sign in only 12 of 23 pairs that differ by 0.2 eV or more. Most compounds, and interface energies, are unchecked. The calculated gaps are 0.11 to 0.14 eV under the measured ones in Hara's thesis (Kyoto University). So these values are this method's, and aren't known to be a real contact's.", "properties": {}}, "notes": ["on this polar face the barrier is rough, as the potential's slope in the semiconductor's middle is followed in a straight line to the face", "every interface is clean and at 0 K; the search lets the outer 3 to 4 Å of each crystal mix, which for a reactive metal can take up most or all of the contact, as that may be only 11 Å thick", "the search is short and can miss the lowest arrangement, and the barriers have no image lowering or band bending", "the k-mesh is shifted to leave out the zone's centre, so states at a band's very edge aren't sampled; a negative barrier means that the Fermi level lies in the band, and its size is rough", "VASP supplied the band edges' small steps from the k-mesh to the true extrema, and the spin–orbit shift", "the search could add or remove outer atoms, so the element that meets the contact needn't be the one that usually ends this face"], "electron_barrier_eV": 0.93, "hole_barrier_eV": 1.97, "hse06_band_gap_eV": 2.91, "interface_energy_J_per_m2": 2.11, "interface_energy_with_no_reservoir_J_per_m2": 2.43, "values_are": "means over the cells", "cells_without_a_result": 0, "barrier_standard_error_eV": 0.32, "barrier_standard_error_is": "from these cells' scatter", "chemical_potentials_against_the_elements_eV": {"Si": -0.36, "C": -0.36, "Ag": 0.0}, "cells": [{"contact_face": "(111)", "contact_strains_percent": [6.0, 6.0], "area_angstrom2": 24.6, "formula": "C24Ag18Si27", "electron_barrier_eV": 0.62, "hole_barrier_eV": 2.29, "interface_energy_J_per_m2": 2.1, "rough_electron_barrier_at_the_opposite_face_eV": 1.72, "k_mesh": [6, 6, 1], "largest_force_eV_per_angstrom": 0.07, "relaxation_settled": true, "thickest_mixed_layer_angstrom": 0.0, "contact_atoms": 18, "contact_atoms_over_3.6_angstrom_from_the_semiconductors": 12, "structure_from_the_learned_potential": {"lattice_angstrom": [[4.615, 2.664, 0.0], [-4.615, 2.664, 0.0], [-3.063, -0.029, 35.897]], "species": ["Ag", "Ag", "Ag", "Ag", "Ag", "Ag", "Si", "Si", "Si", "C", "C", "C", "Si", "Si", "Si", "C", "C", "C", "Si", "Si", "Si", "C", "C", "C", "Si", "Si", "Si", "C", "C", "C", "Si", "Si", "Si", "C", "C", "C", "Si", "Si", "Si", "C", "C", "C", "Si", "Si", "Si", "C", "C", "C", "Si", "Si", "Si", "C", "C", "C", "Si", "Si", "Si", "Ag", "Ag", "Ag", "Ag", "Ag", "Ag", "Ag", "Ag", "Ag", "Ag", "Ag", "Ag"], "cartesian_positions_angstrom": [[4.608, 2.68, -15.212], [-1.544, 2.678, -15.212], [1.529, 2.678, -15.212], [-0.007, 1.79, -12.922], [1.531, 4.455, -12.923], [3.07, 1.79, -12.923], [0.001, 1.778, -10.398], [1.539, 4.443, -10.398], [3.077, 1.779, -10.398], [0.0, 3.555, -9.76], [-3.076, 3.556, -9.76], [3.077, 3.556, -9.76], [3.077, 3.553, -7.871], [0.0, 3.553, -7.871], [-3.076, 3.553, -7.871], [1.538, 2.665, -7.249], [-1.538, 2.665, -7.249], [0.0, 5.33, -7.25], [-1.537, 2.666, -5.352], [0.001, 0.001, -5.352], [1.54, 2.666, -5.352], [1.539, 0.889, -4.72], [-1.538, 0.889, -4.72], [0.001, 3.553, -4.72], [1.538, 0.888, -2.831], [-1.538, 0.888, -2.831], [0.0, 3.553, -2.831], [0.0, 1.776, -2.204], [1.538, 4.441, -2.204], [-1.538, 4.441, -2.204], [0.0, 1.776, -0.317], [1.538, 4.441, -0.317], [-1.538, 4.441, -0.317], [-1.538, 2.664, 0.307], [0.0, 0.0, 0.307], [1.538, 2.664, 0.307], [-1.538, 2.664, 2.2], [0.0, 0.0, 2.2], [1.538, 2.664, 2.2], [0.0, 1.776, 2.831], [1.538, 4.441, 2.831], [-1.538, 4.441, 2.831], [-0.001, 1.774, 4.712], [1.538, 4.438, 4.716], [-1.539, 4.438, 4.712], [1.538, 0.888, 5.35], [-1.536, 0.884, 5.35], [-0.003, 3.549, 5.35], [-1.535, 0.883, 7.232], [1.538, 0.89, 7.232], [-0.004, 3.548, 7.233], [-1.536, 2.663, 7.857], [-0.003, -0.001, 7.856], [1.537, 2.659, 7.856], [1.539, 3.041, 9.711], [-1.864, 2.47, 9.712], [-4.284, 2.473, 9.711], [1.543, 1.171, 11.547], [-0.246, 3.402, 11.547], [-1.284, 0.738, 11.549], [-1.584, 2.624, 13.86], [0.05, 5.288, 13.861], [1.54, 2.71, 13.862], [-1.535, 4.427, 16.119], [0.004, 1.763, 16.119], [1.542, 4.428, 16.15], [3.088, 3.535, 18.409], [-0.001, 3.535, 18.409], [-3.072, 3.546, 18.409]]}, "structure_relaxed_in_r2scan": {"lattice_angstrom": [[4.615, 2.664, 0.0], [-4.615, 2.664, 0.0], [-3.064, -0.014, 35.747]], "species": ["Ag", "Ag", "Ag", "Ag", "Ag", "Ag", "Si", "Si", "Si", "C", "C", "C", "Si", "Si", "Si", "C", "C", "C", "Si", "Si", "Si", "C", "C", "C", "Si", "Si", "Si", "C", "C", "C", "Si", "Si", "Si", "C", "C", "C", "Si", "Si", "Si", "C", "C", "C", "Si", "Si", "Si", "C", "C", "C", "Si", "Si", "Si", "C", "C", "C", "Si", "Si", "Si", "Ag", "Ag", "Ag", "Ag", "Ag", "Ag", "Ag", "Ag", "Ag", "Ag", "Ag", "Ag"], "cartesian_positions_angstrom": [[4.606, 2.669, -15.17], [-1.549, 2.666, -15.165], [1.532, 2.666, -15.165], [-0.009, 1.765, -12.901], [1.526, 4.444, -12.895], [3.072, 1.78, -12.895], [0.0, 1.777, -10.409], [1.538, 4.444, -10.401], [3.077, 1.78, -10.401], [0.0, 3.554, -9.767], [-3.076, 3.556, -9.765], [3.077, 3.556, -9.765], [3.077, 3.554, -7.879], [0.0, 3.554, -7.88], [-3.076, 3.554, -7.879], [1.539, 2.666, -7.244], [-1.538, 2.666, -7.244], [0.0, 5.33, -7.245], [-1.538, 2.665, -5.356], [0.001, 0.0, -5.356], [1.539, 2.666, -5.356], [1.538, 0.889, -4.714], [-1.537, 0.889, -4.714], [0.0, 3.553, -4.714], [1.538, 0.888, -2.831], [-1.538, 0.888, -2.831], [0.0, 3.553, -2.831], [0.0, 1.776, -2.204], [1.538, 4.441, -2.204], [-1.538, 4.441, -2.204], [0.0, 1.776, -0.317], [1.538, 4.441, -0.317], [-1.538, 4.441, -0.317], [-1.538, 2.664, 0.307], [0.0, 0.0, 0.307], [1.538, 2.664, 0.307], [-1.538, 2.664, 2.2], [0.0, 0.0, 2.2], [1.538, 2.664, 2.2], [0.0, 1.776, 2.831], [1.538, 4.441, 2.831], [-1.538, 4.441, 2.831], [0.0, 1.774, 4.716], [1.538, 4.438, 4.72], [-1.539, 4.439, 4.716], [1.539, 0.888, 5.349], [-1.535, 0.884, 5.35], [-0.003, 3.549, 5.35], [-1.534, 0.883, 7.237], [1.538, 0.89, 7.237], [-0.004, 3.547, 7.237], [-1.539, 2.662, 7.862], [-0.0, -0.003, 7.862], [1.538, 2.662, 7.862], [1.54, 3.037, 9.722], [-1.875, 2.47, 9.719], [-4.275, 2.47, 9.718], [1.541, 1.16, 11.564], [-0.244, 3.403, 11.552], [-1.289, 0.739, 11.552], [-1.586, 2.632, 13.855], [0.054, 5.296, 13.856], [1.541, 2.729, 13.859], [-1.537, 4.433, 16.096], [0.007, 1.768, 16.096], [1.542, 4.435, 16.13], [3.086, 3.541, 18.352], [-0.0, 3.541, 18.352], [-3.072, 3.545, 18.357]]}}, {"contact_face": "(111)", "contact_strains_percent": [6.0, 6.0], "area_angstrom2": 57.4, "formula": "C56Ag42Si62", "electron_barrier_eV": 1.25, "hole_barrier_eV": 1.66, "interface_energy_J_per_m2": 2.12, "rough_electron_barrier_at_the_opposite_face_eV": 1.4, "k_mesh": [4, 4, 1], "largest_force_eV_per_angstrom": 0.074, "relaxation_settled": true, "thickest_mixed_layer_angstrom": 0.0, "contact_atoms": 42, "contact_atoms_over_3.6_angstrom_from_the_semiconductors": 28, "structure_from_the_learned_potential": {"lattice_angstrom": [[6.153, 5.329, 0.0], [-7.692, 2.664, 0.0], [1.404, 0.019, 35.754]], "species": ["Ag", "Ag", "Ag", "Ag", "Ag", "Ag", "Ag", "Ag", "Ag", "Ag", "Ag", "Ag", "Ag", "Ag", "Si", "Si", "Si", "Si", "Si", "Si", "Si", "C", "C", "C", "C", "C", "C", "C", "Si", "Si", "Si", "Si", "Si", "Si", "Si", "C", "C", "C", "C", "C", "C", "C", "Si", "Si", "Si", "Si", "Si", "Si", "Si", "C", "C", "C", "C", "C", "C", "C", "Si", "Si", "Si", "Si", "Si", "Si", "Si", "C", "C", "C", "C", "C", "C", "C", "Si", "Si", "Si", "Si", "Si", "Si", "Si", "C", "C", "C", "C", "C", "C", "C", "Si", "Si", "Si", "Si", "Si", "Si", "Si", "C", "C", "C", "C", "C", "C", "C", "Si", "Si", "Si", "Si", "Si", "Si", "Si", "C", "C", "C", "C", "C", "C", "C", "Si", "Si", "Si", "Si", "Si", "Si", "Si", "C", "C", "C", "C", "C", "C", "C", "Si", "Si", "Si", "Si", "Si", "Si", "Ag", "Ag", "Ag", "Ag", "Ag", "Ag", "Ag", "Ag", "Ag", "Ag", "Ag", "Ag", "Ag", "Ag", "Ag", "Ag", "Ag", "Ag", "Ag", "Ag", "Ag", "Ag", "Ag", "Ag", "Ag", "Ag", "Ag", "Ag"], "cartesian_positions_angstrom": [[3.429, 5.042, -15.106], [-2.264, 2.782, -15.106], [-1.816, 5.789, -15.106], [0.539, 3.915, -15.075], [0.177, 0.82, -15.083], [1.013, 6.948, -15.068], [-4.692, 4.696, -15.028], [-3.309, 1.386, -12.854], [5.16, 4.784, -12.845], [-0.507, 2.42, -12.824], [2.253, 3.681, -12.776], [-0.094, 5.592, -12.739], [-2.909, 4.457, -12.747], [-5.687, 3.244, -12.72], [-4.605, 4.44, -10.438], [-1.534, 4.459, -10.421], [0.002, 7.086, -10.424], [-0.025, 1.788, -10.402], [1.527, 4.444, -10.405], [4.63, 4.455, -10.389], [-3.073, 1.763, -10.382], [-6.162, 3.557, -9.8], [-3.074, 3.55, -9.777], [3.084, 3.553, -9.782], [-0.006, 3.563, -9.758], [1.536, 6.215, -9.754], [-1.536, 6.222, -9.747], [-1.54, 0.891, -9.734], [-6.153, 3.553, -7.885], [-3.075, 3.557, -7.876], [3.076, 3.554, -7.878], [-0.004, 3.557, -7.869], [-1.534, 6.219, -7.864], [1.537, 6.217, -7.867], [-1.537, 0.89, -7.857], [1.537, 2.664, -7.262], [-4.616, 2.668, -7.259], [-3.078, 5.332, -7.255], [-7.687, 2.667, -7.25], [3.076, 5.328, -7.25], [0.001, 5.33, -7.244], [-1.541, 2.669, -7.247], [-4.614, 2.668, -5.355], [-3.077, 5.33, -5.353], [-1.538, 2.667, -5.349], [0.001, 5.33, -5.348], [0.004, 0.002, -5.35], [1.54, 2.664, -5.356], [3.077, 5.328, -5.35], [-6.152, 3.554, -4.722], [3.076, 3.552, -4.722], [-3.077, 3.554, -4.722], [-1.539, 6.217, -4.722], [-1.537, 0.888, -4.723], [0.002, 3.552, -4.722], [1.54, 6.219, -4.722], [-6.153, 3.553, -2.831], [3.077, 3.553, -2.831], [-3.077, 3.553, -2.831], [-1.538, 6.217, -2.831], [-1.538, 0.888, -2.831], [0.0, 3.553, -2.831], [1.538, 6.217, -2.831], [0.0, 1.776, -2.204], [1.538, 4.441, -2.204], [-4.615, 4.441, -2.204], [4.615, 4.441, -2.204], [-3.077, 1.776, -2.204], [-1.538, 4.441, -2.204], [0.0, 7.105, -2.204], [0.0, 1.776, -0.317], [1.538, 4.441, -0.317], [-4.615, 4.441, -0.317], [4.615, 4.441, -0.317], [-3.077, 1.776, -0.317], [-1.538, 4.441, -0.317], [0.0, 7.105, -0.317], [-4.615, 2.664, 0.307], [-3.077, 5.329, 0.307], [-1.538, 2.664, 0.307], [0.0, 5.329, 0.307], [0.0, 0.0, 0.307], [1.538, 2.664, 0.307], [3.077, 5.329, 0.307], [-4.615, 2.664, 2.2], [-3.077, 5.329, 2.2], [-1.538, 2.664, 2.2], [0.0, 5.329, 2.2], [0.0, 0.0, 2.2], [1.538, 2.664, 2.2], [3.077, 5.329, 2.2], [0.0, 1.776, 2.831], [1.538, 4.441, 2.831], [-4.615, 4.441, 2.831], [4.615, 4.441, 2.831], [-3.077, 1.776, 2.831], [-1.538, 4.441, 2.831], [0.0, 7.105, 2.831], [-0.008, 1.774, 4.714], [1.546, 4.442, 4.725], [-4.61, 4.446, 4.714], [4.608, 4.444, 4.726], [-3.078, 1.766, 4.726], [-1.539, 4.439, 4.715], [0.004, 7.096, 4.713], [-6.153, 3.551, 5.314], [3.078, 3.545, 5.365], [-3.075, 3.547, 5.344], [-1.542, 6.216, 5.344], [-1.534, 0.891, 5.365], [0.002, 3.553, 5.344], [1.532, 6.216, 5.364], [-6.155, 3.549, 7.175], [0.004, 3.555, 7.226], [-1.546, 6.216, 7.226], [-3.075, 3.542, 7.226], [1.569, 6.198, 7.28], [3.074, 3.583, 7.282], [-1.569, 0.865, 7.283], [3.075, 5.324, 7.858], [-4.619, 2.671, 7.846], [1.529, 2.652, 7.847], [0.01, -0.006, 7.848], [-3.083, 5.312, 7.86], [-0.008, 5.338, 7.859], [-1.524, 2.662, 7.861], [-4.91, 2.873, 9.697], [-7.358, 2.803, 9.699], [1.504, 2.299, 9.698], [-0.358, 5.25, 9.711], [-2.825, 5.053, 9.712], [-1.419, 3.014, 9.712], [3.075, 5.328, 10.106], [-0.961, 1.277, 11.538], [3.134, 2.856, 11.538], [0.911, 6.515, 11.541], [0.493, 3.75, 11.578], [-3.147, 3.026, 11.575], [-1.954, 6.537, 11.584], [-6.139, 3.541, 13.567], [-0.968, 2.803, 13.881], [-3.226, 4.766, 13.878], [-0.401, 5.73, 13.878], [-3.722, 1.6, 13.899], [4.799, 5.097, 13.906], [2.022, 3.948, 13.899], [3.754, 3.69, 16.165], [-1.538, 4.429, 16.162], [-1.048, 7.495, 16.067], [0.893, 2.466, 16.065], [1.334, 5.555, 16.151], [-4.428, 3.321, 16.07], [-1.991, 1.402, 16.172], [-2.173, 6.09, 18.4], [0.238, 4.14, 18.372], [-5.48, 1.897, 18.376], [-5.044, 4.939, 18.406], [3.074, 5.325, 18.425], [-2.669, 3.06, 18.418], [-0.192, 1.123, 18.387]]}, "structure_relaxed_in_r2scan": {"lattice_angstrom": [[6.153, 5.329, 0.0], [-7.692, 2.664, 0.0], [1.362, 0.047, 35.546]], "species": ["Ag", "Ag", "Ag", "Ag", "Ag", "Ag", "Ag", "Ag", "Ag", "Ag", "Ag", "Ag", "Ag", "Ag", "Si", "Si", "Si", "Si", "Si", "Si", "Si", "C", "C", "C", "C", "C", "C", "C", "Si", "Si", "Si", "Si", "Si", "Si", "Si", "C", "C", "C", "C", "C", "C", "C", "Si", "Si", "Si", "Si", "Si", "Si", "Si", "C", "C", "C", "C", "C", "C", "C", "Si", "Si", "Si", "Si", "Si", "Si", "Si", "C", "C", "C", "C", "C", "C", "C", "Si", "Si", "Si", "Si", "Si", "Si", "Si", "C", "C", "C", "C", "C", "C", "C", "Si", "Si", "Si", "Si", "Si", "Si", "Si", "C", "C", "C", "C", "C", "C", "C", "Si", "Si", "Si", "Si", "Si", "Si", "Si", "C", "C", "C", "C", "C", "C", "C", "Si", "Si", "Si", "Si", "Si", "Si", "Si", "C", "C", "C", "C", "C", "C", "C", "Si", "Si", "Si", "Si", "Si", "Si", "Ag", "Ag", "Ag", "Ag", "Ag", "Ag", "Ag", "Ag", "Ag", "Ag", "Ag", "Ag", "Ag", "Ag", "Ag", "Ag", "Ag", "Ag", "Ag", "Ag", "Ag", "Ag", "Ag", "Ag", "Ag", "Ag", "Ag", "Ag"], "cartesian_positions_angstrom": [[3.458, 5.021, -15.038], [-2.269, 2.733, -15.037], [-1.796, 5.75, -15.014], [0.582, 3.883, -14.978], [0.179, 0.828, -15.002], [0.999, 6.944, -14.986], [-4.67, 4.683, -14.969], [-3.344, 1.357, -12.818], [5.187, 4.79, -12.804], [-0.542, 2.484, -12.768], [2.336, 3.701, -12.726], [-0.091, 5.601, -12.671], [-2.93, 4.395, -12.689], [-5.757, 3.305, -12.67], [-4.601, 4.449, -10.42], [-1.54, 4.458, -10.422], [-0.005, 7.078, -10.426], [-0.026, 1.782, -10.4], [1.527, 4.451, -10.413], [4.623, 4.458, -10.401], [-3.071, 1.772, -10.388], [-6.162, 3.554, -9.805], [-3.076, 3.547, -9.764], [3.081, 3.557, -9.775], [-0.004, 3.561, -9.767], [1.536, 6.218, -9.755], [-1.546, 6.218, -9.747], [-1.542, 0.891, -9.736], [-6.157, 3.552, -7.885], [-3.076, 3.552, -7.872], [3.077, 3.553, -7.877], [-0.004, 3.557, -7.872], [-1.541, 6.216, -7.867], [1.535, 6.216, -7.87], [-1.54, 0.888, -7.862], [1.537, 2.663, -7.256], [-4.619, 2.666, -7.253], [-3.08, 5.328, -7.245], [-7.689, 2.665, -7.245], [3.074, 5.327, -7.243], [-0.002, 5.329, -7.239], [-1.539, 2.666, -7.241], [-4.617, 2.666, -5.355], [-3.078, 5.329, -5.352], [-1.539, 2.666, -5.35], [-0.0, 5.328, -5.35], [0.002, 0.001, -5.352], [1.538, 2.664, -5.356], [3.076, 5.328, -5.351], [-6.153, 3.554, -4.719], [3.075, 3.552, -4.719], [-3.078, 3.553, -4.719], [-1.539, 6.218, -4.718], [-1.538, 0.888, -4.719], [0.001, 3.552, -4.718], [1.538, 6.219, -4.719], [-6.153, 3.553, -2.831], [3.077, 3.553, -2.831], [-3.077, 3.553, -2.831], [-1.538, 6.217, -2.831], [-1.538, 0.888, -2.831], [0.0, 3.553, -2.831], [1.538, 6.217, -2.831], [0.0, 1.776, -2.204], [1.538, 4.441, -2.204], [-4.615, 4.441, -2.204], [4.615, 4.441, -2.204], [-3.077, 1.776, -2.204], [-1.538, 4.441, -2.204], [0.0, 7.105, -2.204], [0.0, 1.776, -0.317], [1.538, 4.441, -0.317], [-4.615, 4.441, -0.317], [4.615, 4.441, -0.317], [-3.077, 1.776, -0.317], [-1.538, 4.441, -0.317], [0.0, 7.105, -0.317], [-4.615, 2.664, 0.307], [-3.077, 5.329, 0.307], [-1.538, 2.664, 0.307], [0.0, 5.329, 0.307], [0.0, 0.0, 0.307], [1.538, 2.664, 0.307], [3.077, 5.329, 0.307], [-4.615, 2.664, 2.2], [-3.077, 5.329, 2.2], [-1.538, 2.664, 2.2], [0.0, 5.329, 2.2], [0.0, 0.0, 2.2], [1.538, 2.664, 2.2], [3.077, 5.329, 2.2], [0.0, 1.776, 2.831], [1.538, 4.441, 2.831], [-4.615, 4.441, 2.831], [4.615, 4.441, 2.831], [-3.077, 1.776, 2.831], [-1.538, 4.441, 2.831], [0.0, 7.105, 2.831], [-0.006, 1.776, 4.717], [1.547, 4.444, 4.725], [-4.609, 4.449, 4.712], [4.611, 4.447, 4.726], [-3.074, 1.764, 4.727], [-1.533, 4.442, 4.714], [0.007, 7.099, 4.716], [-6.15, 3.554, 5.316], [3.079, 3.549, 5.359], [-3.07, 3.549, 5.329], [-1.539, 6.22, 5.346], [-1.528, 0.89, 5.372], [0.005, 3.555, 5.35], [1.534, 6.216, 5.367], [-6.143, 3.554, 7.174], [0.007, 3.553, 7.234], [-1.541, 6.222, 7.226], [-3.069, 3.548, 7.197], [1.569, 6.197, 7.286], [3.076, 3.59, 7.27], [-1.561, 0.868, 7.295], [3.079, 5.326, 7.864], [-4.604, 2.674, 7.826], [1.541, 2.654, 7.854], [0.03, -0.002, 7.866], [-3.083, 5.318, 7.843], [-0.015, 5.333, 7.878], [-1.531, 2.668, 7.865], [-4.764, 2.903, 9.68], [-7.297, 2.809, 9.709], [1.567, 2.315, 9.708], [-0.399, 5.21, 9.72], [-2.946, 5.056, 9.698], [-1.513, 3.016, 9.717], [3.052, 5.342, 10.106], [-0.906, 1.286, 11.52], [3.126, 2.874, 11.614], [0.838, 6.599, 11.512], [0.531, 3.799, 11.584], [-3.119, 2.944, 11.69], [-1.995, 6.536, 11.529], [-6.139, 3.567, 13.54], [-0.989, 2.797, 13.858], [-3.211, 4.777, 13.889], [-0.412, 5.734, 13.836], [-3.795, 1.527, 13.922], [4.764, 5.091, 13.857], [1.994, 3.912, 13.936], [3.755, 3.696, 16.131], [-1.53, 4.43, 16.134], [-1.058, 7.478, 16.002], [0.846, 2.441, 16.026], [1.282, 5.526, 16.139], [-4.456, 3.324, 16.025], [-2.007, 1.396, 16.116], [-2.177, 6.102, 18.32], [0.232, 4.108, 18.32], [-5.519, 1.898, 18.308], [-5.068, 4.959, 18.325], [3.051, 5.345, 18.348], [-2.718, 3.054, 18.327], [-0.211, 1.119, 18.306]]}}], "notes_on_the_results": {"notes": ["the search could add or remove atoms at the chemical potentials given, as if from a reservoir, and the interface energy includes what that gained; had the two crystals been their only source, with pure elements left over, the same cells would give 2.43 J/m², or less if those elements reacted in turn"]}, "run_times": ["structure search with the learned potential PET-MAD, 3 runs (69 to 169 atoms): 392 to 937 s each on 16 vCPUs (AMD EPYC).", "r²SCAN relaxation in our DFT code, 2 runs (69 to 160 atoms): 157 to 278 s each on 16 vCPUs (AMD EPYC).", "r²SCAN single point in our DFT code (69 atoms): 111 s on 16 vCPUs (AMD EPYC).", "r²SCAN single point in our DFT code (160 atoms): 546 s on 16 vCPUs (AMD EPYC)."]}